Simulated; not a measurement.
{"formula": "MoRh5", "space_group": "Cmmm", "property": "Bader charges", "method": {"name": "r²SCAN, with Bader's analysis of the density", "program": "our DFT code", "known_error": "In our tests on over 100 crystals, our DFT code's and VASP's mean charges of an element differed by 0.01 e in the median, and by about 0.3 e at most, in perchlorates, where our DFT code's match a calculation with all the electrons."}, "notes": ["Sites are numbered by element in the order of the structure's list, and are given only where an element's atoms differ by 0.05 e or more.", "A Bader charge is not an oxidation state: in a salt it's usually smaller, and in an alloy it also counts how the atoms share the space.", "Our own script averages the atoms' charges, and gives any maximum of the density on a bond between two like atoms of a non-metal or metalloid to those atoms.", "Electrons between the atoms, as in an electride, count as an atom's unless the density has a maximum there."], "structure": {"cell": {"a": 3.824, "b": 11.385, "c": 3.848}, "sites": [["Mo", "2a", 0, 0, 0], ["Rh", "2c", 0.5, 0, 0.5], ["Rh", "4i", 0, 0.3397, 0], ["Rh", "4j", 0, 0.1654, 0.5]], "relaxed_in": "r²SCAN", "starting_structure": "a calculated one from the Alexandria database"}, "values": {"mean_charges_e": {"Mo": 1.09, "Rh": -0.22}, "charges_of_unlike_sites_e": {"Rh1": -0.27, "Rh2": -0.2, "Rh3": -0.21}, "mean_basin_volumes_Å3": {"Mo": 12.2, "Rh": 14.3}}, "ground_state": {"method": "r²SCAN", "program": "our DFT code", "energy_above_hull_meV_per_atom": 8, "magnetic_order": "none"}, "run_times": {"this_property": ["Our DFT code, r²SCAN single point with Bader charges (6 atoms, 972 k-points): 28 s on 4 vCPUs (Intel Xeon)."]}}